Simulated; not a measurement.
{"compound": "Ga(C17H30N3)(Me)2", "formula": "C19H36GaN3", "g_per_mol": 376.2, "ligands_with_charges_guessed_from_their_bond_lengths": {"C17H30N3": "C1CCC(N=C([N-]C2CCCCC2)N2CCCC2)CC1, bound by 2 N in the start", "Me": "[CH3-], bound by 1 C in the start"}, "crystal": "This packing is hypothetical. The start is the measured structure of Al(C17H30N3)(Me)2 (at 293 K, Li et al., 2010, doi:10.1107/S1600536810046787; COD 2228429), with its Al replaced by Ga. A real crystal of the compound, if there is one, may pack or join in another way, which would probably make it less volatile. As it's used here, it's in Pbcn and is made of molecules, with 4 C19H36GaN3 in a primitive cell.", "method": "Plane-wave PAW DFT in VASP 6.6.1, at 520 eV, without spin–orbit coupling. rev-vdW-DF2 relaxed the crystal, with its cell and in its starting symmetry unless a mode at Γ proved clearly unstable, and the free molecule. r²SCAN-D4, r²SCAN+rVV10 and, in all but the dearest crystals, PBE0-D4 are single points on those structures. The compound is taken to stay this crystal and to evaporate whole: melting, other crystal forms, the loss of a ligand and decomposition weren't calculated, so a value doesn't show that it can be sublimed. Each molecule is in a cube that keeps it over 9 Å from its images, with a dipole correction. The crystal's k-mesh is 2×2×1 for its energies, in a primitive cell of 10.0×10.4×18.3 Å, and repeats over at least 10.5 Å for its relaxation. PBE0's exact exchange is cut off at 7 Å in both phases. No larger or smaller molecule was tried in the vapour. Its vibrations weren't calculated, so it has no vapour pressure, and the crystal's stability is untested.", "known_errors": ["In a check against measurements, rev-vdW-DF2 met our marks for enthalpies and temperatures, but missed our mark for changes between like compounds. They're mostly halides, carbonyls, cyclopentadienyls and β-diketonates, with no amide or alkoxide. Some vibrations, single points and gases' shapes were redone after its first scores.", "On 69 measured crystals the enthalpy's mean error was 13% in rev-vdW-DF2, 13% in r²SCAN-D4, 19% in r²SCAN+rVV10 and 11% in PBE0-D4, with biases of +8%, +3%, +17% and +3%. Part of that is the measurements', as two of one compound differ by 13% on average, in the 39 that have several. In rev-vdW-DF2 the change between 92 like pairs was off by 14 kJ/mol (81% of its mean size), with the right sign in 40 of the 53 changes of 10 kJ/mol or more.", "On 29, the kelvins at which a measured pressure is reached were off by 8%, 12%, 8% and 12%, in that order of methods, and the pressures by a mean 1.0, 1.6, 1.0 and 1.7 powers of ten. For the 16 metal-organics, hypothetical packings included, log10 of the calculated pressure over the measured one averaged +1.2, +1.9, +0.1 and +2.4, and 9 M(acac)3's entropies of sublimation were 12 to 20% too high, which r²SCAN+rVV10's high enthalpies offset.", "Hypothetical packings were off by 24% in 25 enthalpies and 15% in 6 temperatures, in rev-vdW-DF2. The worst temperature, ZrBr4's, was off by -44%.", "A second DFT program, our DFT code, repeated 44 early crystals' static energies on the same structures. It differed by a mean 1.5% in r²SCAN+rVV10, but was always lower in rev-vdW-DF2: by 4 to 7% for compounds with carbon, and by up to 18% for halides.", "In small crystals, 680 eV (six tested) or finer grids (five) moved the static energies by 0.6% at most. Another 3 Å on the least vacuum and the mesh's least repeat (eleven) moved them by up to 0.3%, or 2% in SbI3. A larger cell for the vibrations moved six crystals' entropies by up to 1.6%, and their lowest optical modes by up to 7%, but in 39 whose first cell had forces of over 0.04 eV/Å it moved the entropy by up to 6%, and in 17 of those a low mode by 10 to 58%. ", "For a random 30 early molecules of over 35 atoms, a longer search of the gas's shapes, from another seed, gained at most 0.6 kJ/mol (0.3% of the static energy). "], "spin": {"net_unpaired_electrons": "0", "about": "No other spin of the crystal's own molecule was calculated."}, "sublimation": [{"change": "Ga(C17H30N3)(Me)2, crystal → Ga(C17H30N3)(Me)2, gas", "static_energy_kJ_per_mol": {"rev-vdW-DF2": 144.0, "r²SCAN-D4": 126.3, "r²SCAN+rVV10": 145.4, "PBE0-D4": 122.7, "range": "22.7 kJ/mol, 17% of their mean size"}, "enthalpy_at_298_K_kJ_per_mol_guessed_as_2RT_less": {"rev-vdW-DF2": 139.0, "r²SCAN-D4": 121.3, "r²SCAN+rVV10": 140.4, "PBE0-D4": 117.7, "range": "22.7 kJ/mol, 18% of their mean size"}}], "parts_of_the_first_static_energy_kJ_per_mol": {"parting_the_rigid_molecules_in_rev-vdW-DF2": 152.5, "their_relaxing_in_the_gas_in_rev-vdW-DF2": -8.5, "the_D4_term_of_r²SCAN-D4": 90.2, "the_D4_term_of_PBE0-D4": 145.0}, "in_rev-vdW-DF2": {"mean_bonds_Å": {"relaxed_crystal": {"Ga–N": 2.03, "Ga–C": 1.989}, "gas": {"Ga–N": 2.031, "Ga–C": 1.979}}, "crystal": {"density_g_per_cm3": 1.31, "short_contacts_between_molecules_Å": {"H···H": 1.96, "N···H": 2.67, "C···H": 2.83, "Ga···C": 4.29}, "space_group": "Pbcn", "hall_symbol": "-P 2n 2ab", "cell_Å_and_degrees": [18.301, 10.39, 10.035, 90.0, 90.0, 90.0], "fractional_sites": "Ga 0.0000 0.3143 0.7500; N 0.0000 0.9464 0.7500; N 0.9525 0.1513 0.6798; C 0.9640 0.8665 0.6476; C 0.9948 0.7323 0.6744; C 0.7182 0.1743 0.7161; C 0.7561 0.0555 0.7739; C 0.7541 0.2149 0.5849; C 0.8381 0.0782 0.7918; C 0.8362 0.2375 0.6023; C 0.8752 0.1197 0.6609; C 0.9317 0.4090 0.8691; C 0.0000 0.0773 0.7500; H 0.9767 0.9021 0.5467; H 0.9040 0.8663 0.6608; H 0.9584 0.6557 0.6388; H 0.0478 0.7205 0.6235; H 0.6595 0.1545 0.7005; H 0.7217 0.2544 0.7887; H 0.7309 0.0281 0.8698; H 0.7475 0.9732 0.7055; H 0.7279 0.3029 0.5455; H 0.7448 0.1388 0.5094; H 0.8472 0.1554 0.8660; H 0.8649 0.9909 0.8317; H 0.8617 0.2633 0.5062; H 0.8448 0.3201 0.6700; H 0.8688 0.0403 0.5875; H 0.8951 0.3429 0.9230; H 0.8977 0.4743 0.8087; H 0.9607 0.4685 0.9425"}, "gas": {"Ga(C17H30N3)(Me)2": {"search": "The learned potential OrbMol-v2 relaxed 24 shaken starts, with any groups turned, and no other isomer tried. DFT relaxed the shape that it has in the crystal's start, and the potential's lowest. They ended within 0.3 kJ/mol.", "ligand_atoms_at_bonding_distance": "Ga has 2 C and 2 N", "dipole_D": 4.51, "structure_Å": "Ga -0.076 1.324 1.316; N 0.080 -1.392 -1.384; N 0.958 0.540 -0.246; N -0.971 -0.299 0.486; C 1.318 -1.832 -2.040; C -1.092 -2.120 -1.889; C 0.895 -3.120 -2.751; C -0.554 -2.810 -3.145; C 2.538 3.502 -2.950; C -2.562 -3.077 3.373; C 1.723 2.351 -3.549; C 3.396 3.016 -1.778; C -1.649 -3.632 2.275; C -3.457 -1.958 2.830; C 0.872 1.661 -2.478; C 2.542 2.320 -0.715; C -0.823 -2.517 1.627; C -2.626 -0.851 2.176; C 1.738 1.158 -1.310; C -1.724 -1.403 1.066; C -1.018 3.009 0.882; C 0.791 0.952 3.056; C 0.024 -0.421 -0.418; H 2.118 -1.975 -1.296; H 1.672 -1.093 -2.783; H -1.923 -1.424 -2.083; H -1.444 -2.879 -1.166; H 1.543 -3.357 -3.605; H 0.922 -3.971 -2.050; H -1.138 -3.702 -3.413; H -0.573 -2.116 -4.002; H 3.170 3.968 -3.724; H 1.845 4.285 -2.591; H -3.175 -3.884 3.808; H -1.937 -2.675 4.192; H 1.081 2.717 -4.368; H 2.415 1.613 -3.999; H 3.947 3.858 -1.329; H 4.159 2.308 -2.156; H -0.984 -4.412 2.683; H -2.271 -4.124 1.502; H -4.080 -1.538 3.636; H -4.154 -2.382 2.082; H 0.129 2.372 -2.071; H 0.301 0.823 -2.914; H 3.167 1.940 0.111; H 1.833 3.047 -0.277; H -0.147 -2.065 2.376; H -0.180 -2.923 0.826; H -3.275 -0.064 1.755; H -1.986 -0.369 2.939; H 2.481 0.441 -1.720; H -2.399 -1.858 0.311; H -1.434 2.973 -0.136; H -0.347 3.879 0.956; H -1.850 3.172 1.586; H 1.266 -0.040 3.051; H 0.068 0.991 3.885; H 1.570 1.703 3.261"}}}, "run_times": ["r²SCAN single point on a molecule, to choose its spin, in VASP (59 atoms): 146 s on 16 vCPUs (Intel Xeon).", "rev-vdW-DF2 relaxation of a crystal and its cell in VASP (236 atoms): 1,003 s on 32 vCPUs (AMD EPYC).", "single points on a crystal, up to r²SCAN+rVV10, in VASP (236 atoms): 418 s on 32 vCPUs (AMD EPYC).", "single points on a crystal, up to PBE0, in VASP (236 atoms): 3,863 s on 32 vCPUs (Intel Xeon).", "rev-vdW-DF2 single point on a molecule in its crystal's shape, in VASP (59 atoms): 203 s on 16 vCPUs (AMD EPYC).", "a search of a molecule's shapes, with the learned potential OrbMol-v2 (59 atoms): 152 s on 8 vCPUs (AMD EPYC).", "rev-vdW-DF2 relaxation of a molecule in VASP, 2 runs (59 atoms): 571 to 993 s each on 16 vCPUs (AMD EPYC, Intel Xeon).", "single points on a molecule, up to r²SCAN+rVV10, in VASP (59 atoms): 722 s on 16 vCPUs (Intel Xeon).", "single points on a molecule, up to PBE0, in VASP (59 atoms): 834 s on 16 vCPUs (AMD EPYC)."]}